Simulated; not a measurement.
{"material": "amorphous Si₀.₈Tm₀.₂O₁.₉ on Si", "family": "amorphous insulators on silicon, germanium and other cubic channels", "design": {"channel": "Si", "host": "Si", "guest": "Tm", "share": 0.2, "nitrogen": 0}, "what": "one periodic stack of amorphous Si₀.₈Tm₀.₂O₁.₉ and Si(001), with two interfaces", "formula": "Tm8O92Si120", "method": "A stack is periodic, with two abrupt interfaces on Si(001), and has no native oxide, interlayer, hydrogen or fixed charge. The insulator has just enough extra anions to take the electrons of the faces' cut bonds. The insulator was melted and quenched between the faces by the learned potential PET-MAD, with every mass set to 25 u, under restraints that keep the channel whole, its back bonds free of anions, the anions apart and the film unpolarised. Then r²SCAN relaxed it for up to about eight steps at one k-point, with the channel's inner planes held, and lined up the two sides by the potentials at their atoms. The insulator's edges are medians over 6 cells of the glass alone, which PET-MAD quenched and r²SCAN relaxed. They are from PBE0 with 1/ε∞ of exact exchange, in one snapshot of PET-MAD's zero-point and 300 K vibrations. The channel's edges are HSE06's at r²SCAN's lattice, with the valence edge raised as spin–orbit coupling raises r²SCAN's. The code is our DFT code, but for the channel's lattice and spin–orbit shift and the glass's ε∞, which are VASP's.", "check_against_measurements": {"summary": "This method failed its check, against internal photoemission from one group on 12 channels and photoemission from seven groups on silicon. Between channels, a change in the insulator's conduction edge over the channel's valence edge was 0.68 eV off (root mean square), where 0.5 was allowed and predicting no change gives 0.70. A change of insulator was 0.69 eV off for electrons, against 0.64, and 0.87 for holes, against 0.92. Without silica, both were about twice as far off as predicting no change. Against internal photoemission, the conduction edges of insulators other than silica lay 0.5 eV too low on silicon, on average, and 0.5 eV too high on germanium. Barriers for holes were 0.7 eV too high on average, and Al₂O₃'s and HfO₂'s on silicon 0.9 to 2.3 eV too high. Nine of the alloy channels weren't compared, SiGe among them. The channel's gap, which the barrier for electrons subtracts, is unchecked, as are the density, the permittivity and the bonds.", "properties": {}}, "known_limit": "Where our DFT code holds a lanthanide's 4f shell in the core, it uses pslibrary's PAW files with an added f projector. That projector was set by agreement with VASP, so a repeat in VASP isn't wholly independent.", "caveats": ["The potential feels no long-range field, and it sets where the ions near the interface end up, and so the interface's dipole. Melting eight pairs again in r²SCAN moved their mean barriers by up to 0.7 eV, and the standard errors leave that out.", "A stack has a gap if r²SCAN gives it over 0.3 eV at its one k-point. The others are averaged in, and the mean is unsound if they are the majority.", "The learned potential treated Tm as Lu. DFT has Tm with its 4f shell in the core, so the edges leave out any 4f levels.", "By our own rule, a cell is partly crystallised if its cations' strongest Bragg peak is over half a perfect crystal's. Glassy ones have 0.15 to 0.4 of it, and some lie between.", "The hybrid's gaps of these glasses can miss those of real films by about 2 eV either way. Silica's is 9.9 eV against a measured 8.9 (Afanas'ev and Stesmans, 2000)."], "against_photoemission": "This very pair wasn't compared. In the check's SiO₂ on Si, the insulator's conduction edge over the channel's valence edge is 0.11 eV below the median of 3 series of measurements (whose values span 0.2 eV), and the barrier for holes is 1.13 eV above the median of 5 series of measurements (whose values span 0.5 eV). This design may miss by another amount.", "this_stack": {"electron_barrier_ev": 1.966, "hole_barrier_ev": 5.319, "r2scan_gap_at_one_k_point_ev": 1.007}, "mean_of_all_stacks": {"electron_barrier_ev": 2.636, "hole_barrier_ev": 4.652, "percent_with_a_gap": 80.0}, "partly_crystallised": false, "strongest_bragg_peak_of_the_cations": 0.257, "mean_atom_of_the_channel_faces": {"bonds_to_insulator_anions": 2.0, "bonds_to_insulator_cations": 0.0, "bonds_along_the_face": 0.0, "share_with_under_four_bonds": 0.0}, "largest_force_left_ev_angstrom": 0.075, "quench_ps": 13.8, "structure_from_learned_potential": {"lattice_angstrom": [[10.88, 0.0, 0.0], [0.0, 10.88, 0.0], [0.0, 0.0, 31.012]], "sites_fractional": [["Si", 0.0214, 0.0184, 0.4394], ["Si", 0.2366, 0.2169, 0.4426], ["Si", 0.0136, 0.5257, 0.4387], ["Si", 0.2179, 0.7339, 0.4372], ["Si", 0.5161, 0.0291, 0.4384], ["Si", 0.7317, 0.2317, 0.4442], ["Si", 0.5313, 0.5303, 0.4535], ["Si", 0.7307, 0.7329, 0.4323], ["Si", 0.1287, 0.3732, 0.4012], ["Si", 0.3733, 0.1259, 0.3929], ["Si", 0.1209, 0.8772, 0.3927], ["Si", 0.378, 0.6228, 0.4028], ["Si", 0.6237, 0.3802, 0.4023], ["Si", 0.8737, 0.127, 0.3979], ["Si", 0.6162, 0.8776, 0.3948], ["Si", 0.8733, 0.6218, 0.3917], ["Si", 0.0013, 0.2518, 0.3537], ["Si", 0.2506, 0.9987, 0.3499], ["Si", 0.9975, 0.7507, 0.3497], ["Si", 0.2538, 0.498, 0.355], ["Si", 0.5017, 0.2571, 0.3529], ["Si", 0.7505, 0.0006, 0.3523], ["Si", 0.4935, 0.7473, 0.3528], ["Si", 0.7455, 0.4942, 0.3518], ["Si", 0.125, 0.125, 0.307], ["Si", 0.375, 0.375, 0.307], ["Si", 0.125, 0.625, 0.307], ["Si", 0.375, 0.875, 0.307], ["Si", 0.625, 0.125, 0.307], ["Si", 0.875, 0.375, 0.307], ["Si", 0.625, 0.625, 0.307], ["Si", 0.875, 0.875, 0.307], ["Si", 0.0, 0.0, 0.2631], ["Si", 0.25, 0.25, 0.2631], ["Si", 0.0, 0.5, 0.2631], ["Si", 0.25, 0.75, 0.2631], ["Si", 0.5, 0.0, 0.2631], ["Si", 0.75, 0.25, 0.2631], ["Si", 0.5, 0.5, 0.2631], ["Si", 0.75, 0.75, 0.2631], ["Si", 0.125, 0.375, 0.2193], ["Si", 0.375, 0.125, 0.2193], ["Si", 0.125, 0.875, 0.2193], ["Si", 0.375, 0.625, 0.2193], ["Si", 0.625, 0.375, 0.2193], ["Si", 0.875, 0.125, 0.2193], ["Si", 0.625, 0.875, 0.2193], ["Si", 0.875, 0.625, 0.2193], ["Si", 0.0, 0.25, 0.1754], ["Si", 0.25, 0.0, 0.1754], ["Si", 0.0, 0.75, 0.1754], ["Si", 0.25, 0.5, 0.1754], ["Si", 0.5, 0.25, 0.1754], ["Si", 0.75, 0.0, 0.1754], ["Si", 0.5, 0.75, 0.1754], ["Si", 0.75, 0.5, 0.1754], ["Si", 0.125, 0.125, 0.1316], ["Si", 0.375, 0.375, 0.1316], ["Si", 0.125, 0.625, 0.1316], ["Si", 0.375, 0.875, 0.1316], ["Si", 0.625, 0.125, 0.1316], ["Si", 0.875, 0.375, 0.1316], ["Si", 0.625, 0.625, 0.1316], ["Si", 0.875, 0.875, 0.1316], ["Si", 0.0033, 0.9964, 0.0862], ["Si", 0.2529, 0.2464, 0.0874], ["Si", 0.0053, 0.4943, 0.0907], ["Si", 0.253, 0.7502, 0.0881], ["Si", 0.4986, 0.0022, 0.0881], ["Si", 0.7551, 0.2454, 0.0883], ["Si", 0.4989, 0.5026, 0.0881], ["Si", 0.7503, 0.7514, 0.088], ["Si", 0.1372, 0.3811, 0.0457], ["Si", 0.3703, 0.1191, 0.0418], ["Si", 0.1305, 0.8708, 0.0424], ["Si", 0.3838, 0.6339, 0.0436], ["Si", 0.6262, 0.3747, 0.048], ["Si", 0.8796, 0.1199, 0.042], ["Si", 0.6309, 0.8846, 0.0453], ["Si", 0.8791, 0.6183, 0.0499], ["Si", 0.9959, 0.269, 0.006], ["Si", 0.2794, 0.9626, 0.9963], ["Si", 0.0141, 0.7236, 0.0057], ["Si", 0.2348, 0.5338, 0.0022], ["Si", 0.5161, 0.2383, 0.006], ["Si", 0.7232, 0.0299, 0.9977], ["Si", 0.5028, 0.7724, 0.0011], ["Si", 0.7761, 0.4731, 0.0071], ["O", 0.4421, 0.0996, 0.6421], ["O", 0.5484, 0.3322, 0.7641], ["O", 0.8591, 0.8595, 0.7653], ["Tm", 0.7985, 0.6526, 0.7434], ["O", 0.9256, 0.5761, 0.8984], ["Tm", 0.8828, 0.3666, 0.9199], ["O", 0.0143, 0.2946, 0.7819], ["O", 0.0162, 0.0256, 0.6703], ["O", 0.9009, 0.7895, 0.5432], ["O", 0.2812, 0.843, 0.8814], ["Si", 0.5709, 0.025, 0.8246], ["O", 0.7664, 0.9841, 0.5244], ["O", 0.0185, 0.3265, 0.6222], ["O", 0.6595, 0.8291, 0.7242], ["O", 0.8585, 0.6494, 0.8179], ["O", 0.5064, 0.5033, 0.5047], ["O", 0.8669, 0.413, 0.8426], ["Tm", 0.1794, 0.2129, 0.9084], ["O", 0.4125, 0.441, 0.5808], ["Si", 0.8606, 0.8874, 0.5064], ["Tm", 0.3578, 0.29, 0.6145], ["O", 0.3618, 0.826, 0.5521], ["Si", 0.7441, 0.7233, 0.8407], ["Si", 0.0698, 0.2582, 0.5778], ["O", 0.4803, 0.1169, 0.7267], ["O", 0.4589, 0.7004, 0.8747], ["O", 0.0875, 0.9634, 0.7465], ["O", 0.3321, 0.3457, 0.6811], ["Si", 0.459, 0.2112, 0.7666], ["Si", 0.7502, 0.0841, 0.903], ["O", 0.1233, 0.1227, 0.4524], ["O", 0.452, 0.011, 0.486], ["O", 0.3226, 0.3277, 0.8958], ["O", 0.879, 0.4875, 0.5662], ["O", 0.3178, 0.2217, 0.4885], ["Tm", 0.7728, 0.6945, 0.9378], ["O", 0.225, 0.0044, 0.948], ["O", 0.0373, 0.2489, 0.956], ["O", 0.4164, 0.9042, 0.6981], ["O", 0.6449, 0.1331, 0.5943], ["O", 0.7573, 0.2261, 0.9143], ["Si", 1.0, 0.3852, 0.7388], ["O", 0.0078, 0.909, 0.8245], ["O", 0.1869, 0.0626, 0.8697], ["O", 0.878, 0.0455, 0.8786], ["O", 0.9814, 0.9527, 0.4845], ["O", 0.3902, 0.8657, 0.9852], ["Si", 0.0238, 0.7405, 0.566], ["Si", 0.7412, 0.9364, 0.7451], ["O", 0.7694, 0.6494, 0.6208], ["O", 0.3018, 0.4851, 0.9586], ["Tm", 0.2095, 0.6227, 0.7667], ["O", 0.9517, 0.4901, 0.4847], ["O", 0.0815, 0.3698, 0.5422], ["Si", 0.8673, 0.0274, 0.6639], ["O", 0.0487, 0.8852, 0.9047], ["O", 0.7475, 0.9951, 0.9466], ["O", 0.8037, 0.8017, 0.4696], ["Si", 0.1328, 0.981, 0.6967], ["O", 0.8829, 0.7182, 0.691], ["O", 0.6794, 0.6264, 0.8751], ["Tm", 0.7866, 0.1568, 0.5474], ["Si", 0.3835, 0.8006, 0.8471], ["O", 0.0647, 0.5034, 0.8268], ["Si", 0.3227, 0.7946, 0.678], ["O", 0.3323, 0.6965, 0.717], ["O", 0.8192, 0.8162, 0.874], ["O", 0.6486, 0.4694, 0.5775], ["O", 0.8274, 0.9017, 0.6389], ["O", 0.1211, 0.6258, 0.9884], ["O", 0.1176, 0.629, 0.4505], ["Si", 0.3973, 0.0531, 0.6895], ["O", 0.5222, 0.664, 0.5724], ["O", 0.205, 0.2158, 0.5908], ["O", 0.6236, 0.1275, 0.4489], ["Si", 0.8652, 0.7521, 0.6415], ["Tm", 0.5009, 0.7632, 0.7542], ["Si", 0.29, 0.3705, 0.7286], ["Si", 0.9406, 0.9147, 0.8701], ["O", 0.7547, 0.5071, 0.9566], ["O", 0.1499, 0.432, 0.7344], ["O", 0.1294, 0.84, 0.5594], ["O", 0.489, 0.144, 0.8118], ["O", 0.0398, 0.292, 0.8718], ["O", 0.4712, 0.9113, 0.8279], ["O", 0.5915, 0.5796, 0.7476], ["Si", 0.4527, 0.7845, 0.5889], ["O", 0.0721, 0.6116, 0.5468], ["O", 0.6692, 0.0031, 0.7856], ["O", 0.8824, 0.3674, 0.9958], ["O", 0.6365, 0.6364, 0.4553], ["O", 0.9949, 0.732, 0.6169], ["O", 0.9697, 0.1603, 0.5636], ["Si", 0.3607, 0.0981, 0.5145], ["O", 0.2479, 0.8035, 0.482], ["O", 0.6365, 0.0432, 0.8709], ["O", 0.9159, 0.7737, 0.9716], ["O", 0.6177, 0.1354, 0.993], ["Si", 0.0082, 0.867, 0.7746], ["O", 0.7991, 0.4096, 0.6415], ["Si", 0.5132, 0.4751, 0.7724], ["O", 0.6494, 0.7561, 0.805], ["Si", 0.1865, 0.9447, 0.8993], ["O", 0.2404, 0.0172, 0.5239], ["O", 0.4631, 0.3073, 0.9638], ["O", 0.2502, 0.0758, 0.6958], ["Si", 0.5235, 0.0574, 0.5965], ["O", 0.7969, 0.0317, 0.711], ["O", 0.5972, 0.7262, 0.965], ["Si", 0.2406, 0.8702, 0.5278], ["Si", 0.9325, 0.5516, 0.8481], ["O", 0.5172, 0.5061, 0.824], ["O", 0.3385, 0.732, 0.8035], ["O", 0.4288, 0.1242, 0.5612], ["Si", 0.5351, 0.5753, 0.8697], ["O", 0.3168, 0.2578, 0.7627], ["O", 0.8411, 0.1634, 0.6442], ["O", 0.0601, 0.7318, 0.7695], ["O", 0.3779, 0.7496, 0.6334], ["Si", 0.9967, 0.4879, 0.5345], ["Si", 0.8998, 0.301, 0.6509], ["Si", 0.7738, 0.5087, 0.6017], ["O", 0.7747, 0.2665, 0.4917], ["O", 0.1866, 0.8529, 0.6771], ["Si", 0.0046, 0.3574, 0.8279], ["O", 0.5064, 0.4868, 0.9095], ["Si", 0.5179, 0.5186, 0.5578], ["Si", 0.3986, 0.4023, 0.9304], ["O", 0.9501, 0.3016, 0.7007], ["O", 0.3664, 0.4822, 0.7567], ["O", 0.9153, 0.4991, 0.749], ["O", 0.5325, 0.9087, 0.5993]]}, "structure_after_r2scan": {"lattice_angstrom": [[10.88, 0.0, 0.0], [0.0, 10.88, 0.0], [0.0, 0.0, 31.012]], "sites_fractional": [["Si", 0.0211, 0.0188, 0.4357], ["Si", 0.2369, 0.2164, 0.4393], ["Si", 0.0125, 0.5228, 0.4343], ["Si", 0.2162, 0.7327, 0.4348], ["Si", 0.5159, 0.0296, 0.4351], ["Si", 0.7295, 0.2336, 0.4409], ["Si", 0.5285, 0.53, 0.4487], ["Si", 0.7331, 0.7319, 0.4318], ["Si", 0.1299, 0.3726, 0.399], ["Si", 0.3733, 0.1256, 0.3905], ["Si", 0.1216, 0.8774, 0.3911], ["Si", 0.377, 0.6243, 0.4012], ["Si", 0.6217, 0.3809, 0.4003], ["Si", 0.8723, 0.1282, 0.3965], ["Si", 0.6196, 0.8777, 0.3947], ["Si", 0.8716, 0.6222, 0.3898], ["Si", 0.0016, 0.2509, 0.3525], ["Si", 0.2502, 0.9983, 0.3486], ["Si", 0.9977, 0.7503, 0.3487], ["Si", 0.2538, 0.499, 0.3536], ["Si", 0.5022, 0.257, 0.3515], ["Si", 0.7507, 0.0007, 0.3514], ["Si", 0.4959, 0.7482, 0.3523], ["Si", 0.7442, 0.4943, 0.3504], ["Si", 0.125, 0.125, 0.307], ["Si", 0.375, 0.375, 0.307], ["Si", 0.125, 0.625, 0.307], ["Si", 0.375, 0.875, 0.307], ["Si", 0.625, 0.125, 0.307], ["Si", 0.875, 0.375, 0.307], ["Si", 0.625, 0.625, 0.307], ["Si", 0.875, 0.875, 0.307], ["Si", 0.0, 0.0, 0.2631], ["Si", 0.25, 0.25, 0.2631], ["Si", 0.0, 0.5, 0.2631], ["Si", 0.25, 0.75, 0.2631], ["Si", 0.5, 0.0, 0.2631], ["Si", 0.75, 0.25, 0.2631], ["Si", 0.5, 0.5, 0.2631], ["Si", 0.75, 0.75, 0.2631], ["Si", 0.125, 0.375, 0.2193], ["Si", 0.375, 0.125, 0.2193], ["Si", 0.125, 0.875, 0.2193], ["Si", 0.375, 0.625, 0.2193], ["Si", 0.625, 0.375, 0.2193], ["Si", 0.875, 0.125, 0.2193], ["Si", 0.625, 0.875, 0.2193], ["Si", 0.875, 0.625, 0.2193], ["Si", 0.0, 0.25, 0.1754], ["Si", 0.25, 0.0, 0.1754], ["Si", 0.0, 0.75, 0.1754], ["Si", 0.25, 0.5, 0.1754], ["Si", 0.5, 0.25, 0.1754], ["Si", 0.75, 0.0, 0.1754], ["Si", 0.5, 0.75, 0.1754], ["Si", 0.75, 0.5, 0.1754], ["Si", 0.125, 0.125, 0.1316], ["Si", 0.375, 0.375, 0.1316], ["Si", 0.125, 0.625, 0.1316], ["Si", 0.375, 0.875, 0.1316], ["Si", 0.625, 0.125, 0.1316], ["Si", 0.875, 0.375, 0.1316], ["Si", 0.625, 0.625, 0.1316], ["Si", 0.875, 0.875, 0.1316], ["Si", 0.0032, 0.9955, 0.0856], ["Si", 0.2526, 0.2463, 0.0867], ["Si", 0.0037, 0.4947, 0.0897], ["Si", 0.2532, 0.7492, 0.0871], ["Si", 0.499, 0.0011, 0.0873], ["Si", 0.7548, 0.245, 0.0878], ["Si", 0.4984, 0.5022, 0.0875], ["Si", 0.7502, 0.7512, 0.0873], ["Si", 0.135, 0.3795, 0.0442], ["Si", 0.369, 0.1172, 0.0403], ["Si", 0.1278, 0.8678, 0.0407], ["Si", 0.3819, 0.6308, 0.0416], ["Si", 0.6243, 0.3725, 0.0469], ["Si", 0.877, 0.1173, 0.0407], ["Si", 0.6291, 0.882, 0.0433], ["Si", 0.8763, 0.6174, 0.0477], ["Si", 0.9924, 0.2668, 0.0048], ["Si", 0.2775, 0.9587, 0.9946], ["Si", 0.013, 0.7196, 0.0026], ["Si", 0.2322, 0.5308, 0.9998], ["Si", 0.5156, 0.2352, 0.0044], ["Si", 0.72, 0.0288, 0.9957], ["Si", 0.4995, 0.7709, 0.9986], ["Si", 0.7729, 0.47, 0.0052], ["O", 0.4369, 0.0895, 0.6392], ["O", 0.5432, 0.324, 0.7599], ["O", 0.8552, 0.8536, 0.759], ["Tm", 0.7911, 0.6462, 0.7418], ["O", 0.9261, 0.5673, 0.8953], ["Tm", 0.8811, 0.3623, 0.919], ["O", 0.0089, 0.2869, 0.7782], ["O", 0.0102, 0.0175, 0.6658], ["O", 0.9024, 0.8121, 0.5452], ["O", 0.2814, 0.8392, 0.8778], ["Si", 0.5702, 0.0175, 0.8215], ["O", 0.763, 0.9933, 0.5159], ["O", 0.0159, 0.322, 0.6184], ["O", 0.6495, 0.8268, 0.7213], ["O", 0.86, 0.6412, 0.8152], ["O", 0.5023, 0.5, 0.5001], ["O", 0.8674, 0.4053, 0.8387], ["Tm", 0.1763, 0.2031, 0.9084], ["O", 0.4067, 0.434, 0.5757], ["Si", 0.8598, 0.8913, 0.5036], ["Tm", 0.3575, 0.2823, 0.6109], ["O", 0.367, 0.8326, 0.5486], ["Si", 0.7437, 0.7126, 0.8382], ["Si", 0.0686, 0.2601, 0.5731], ["O", 0.4739, 0.1091, 0.7233], ["O", 0.4588, 0.693, 0.8698], ["O", 0.0802, 0.9603, 0.7428], ["O", 0.3286, 0.3373, 0.678], ["Si", 0.4539, 0.2029, 0.7636], ["Si", 0.7493, 0.0769, 0.9002], ["O", 0.1221, 0.1236, 0.4484], ["O", 0.4496, 0.0085, 0.4822], ["O", 0.3201, 0.3178, 0.8939], ["O", 0.8713, 0.4812, 0.5604], ["O", 0.3167, 0.2185, 0.4857], ["Tm", 0.7683, 0.69, 0.9365], ["O", 0.2209, 0.9978, 0.9452], ["O", 0.0315, 0.2463, 0.954], ["O", 0.4089, 0.8957, 0.6948], ["O", 0.638, 0.127, 0.5913], ["O", 0.7584, 0.2203, 0.9089], ["Si", 0.9949, 0.3775, 0.7353], ["O", 0.0008, 0.8968, 0.8207], ["O", 0.1803, 0.0552, 0.867], ["O", 0.8758, 0.0355, 0.8752], ["O", 0.9811, 0.949, 0.4799], ["O", 0.3884, 0.8643, 0.981], ["Si", 0.0207, 0.7447, 0.5648], ["Si", 0.7356, 0.932, 0.7411], ["O", 0.7627, 0.6443, 0.6137], ["O", 0.2959, 0.4799, 0.9553], ["Tm", 0.2022, 0.6125, 0.7648], ["O", 0.9502, 0.4856, 0.4801], ["O", 0.0826, 0.3765, 0.5397], ["Si", 0.8614, 0.0212, 0.6596], ["O", 0.0488, 0.8725, 0.9003], ["O", 0.7463, 0.9909, 0.9443], ["O", 0.8069, 0.787, 0.4719], ["Si", 0.1262, 0.9742, 0.6931], ["O", 0.8637, 0.7062, 0.6864], ["O", 0.6778, 0.6149, 0.8717], ["Tm", 0.7817, 0.1616, 0.5443], ["Si", 0.3815, 0.7939, 0.8437], ["O", 0.0648, 0.4956, 0.8224], ["Si", 0.3149, 0.7861, 0.6752], ["O", 0.3251, 0.6879, 0.7139], ["O", 0.8163, 0.807, 0.8712], ["O", 0.6419, 0.4623, 0.5728], ["O", 0.8208, 0.8952, 0.6347], ["O", 0.1202, 0.623, 0.9842], ["O", 0.1141, 0.628, 0.4455], ["Si", 0.3909, 0.0444, 0.6866], ["O", 0.5136, 0.6577, 0.5685], ["O", 0.2032, 0.2141, 0.5854], ["O", 0.6203, 0.1305, 0.4455], ["Si", 0.8557, 0.7448, 0.6373], ["Tm", 0.495, 0.7553, 0.752], ["Si", 0.2856, 0.3622, 0.7255], ["Si", 0.9384, 0.9048, 0.8673], ["O", 0.7507, 0.5023, 0.9541], ["O", 0.1452, 0.4229, 0.7304], ["O", 0.1364, 0.834, 0.5607], ["O", 0.4857, 0.1343, 0.8081], ["O", 0.0422, 0.2851, 0.8687], ["O", 0.472, 0.9006, 0.8223], ["O", 0.5847, 0.5711, 0.7438], ["Si", 0.4488, 0.7792, 0.5862], ["O", 0.058, 0.6181, 0.5412], ["O", 0.669, 0.9989, 0.7824], ["O", 0.8799, 0.3653, 0.9929], ["O", 0.6343, 0.6351, 0.4516], ["O", 0.9893, 0.7238, 0.6151], ["O", 0.9687, 0.1649, 0.5566], ["Si", 0.3567, 0.0929, 0.5111], ["O", 0.242, 0.7938, 0.4814], ["O", 0.6353, 0.0354, 0.8677], ["O", 0.9188, 0.7682, 0.9666], ["O", 0.6164, 0.1351, 0.9878], ["Si", 0.0026, 0.861, 0.7704], ["O", 0.7949, 0.4018, 0.6356], ["Si", 0.5082, 0.4666, 0.7692], ["O", 0.6538, 0.7436, 0.8005], ["Si", 0.1843, 0.9377, 0.8968], ["O", 0.2351, 0.0125, 0.5188], ["O", 0.4607, 0.3038, 0.9621], ["O", 0.2436, 0.0687, 0.6912], ["Si", 0.5189, 0.0479, 0.594], ["O", 0.7885, 0.0275, 0.7061], ["O", 0.5899, 0.7242, 0.9609], ["Si", 0.2397, 0.8665, 0.526], ["Si", 0.9333, 0.5428, 0.8453], ["O", 0.5139, 0.4983, 0.8205], ["O", 0.332, 0.7261, 0.8003], ["O", 0.4237, 0.1134, 0.5584], ["Si", 0.5329, 0.5662, 0.8667], ["O", 0.3117, 0.2494, 0.7595], ["O", 0.8391, 0.1571, 0.6385], ["O", 0.056, 0.727, 0.7628], ["O", 0.3684, 0.744, 0.6295], ["Si", 0.9914, 0.4889, 0.5301], ["Si", 0.8967, 0.295, 0.6466], ["Si", 0.7678, 0.5022, 0.5964], ["O", 0.7695, 0.2707, 0.4886], ["O", 0.1792, 0.8455, 0.6737], ["Si", 0.0043, 0.3478, 0.8249], ["O", 0.5001, 0.4788, 0.9059], ["Si", 0.5116, 0.5129, 0.5531], ["Si", 0.3937, 0.3953, 0.9286], ["O", 0.9447, 0.2958, 0.6964], ["O", 0.3614, 0.4741, 0.7534], ["O", 0.9117, 0.4931, 0.7444], ["O", 0.5333, 0.8996, 0.5981]]}, "definitions": "The barrier for holes is the channel's valence edge less the insulator's, and that for electrons is the insulator's conduction edge less the channel's. By our own rule, the glass's valence edge passes over one filled level for every 20 anions, which in oxides usually puts it 0.2 to 0.7 eV under the highest, and with nitrogen can put it further. Its conduction edge passes over up to as many empty levels that are spread over fewer than ten atoms.", "run_times": ["r²SCAN and HSE06 on the channel's crystal in our DFT code (8 atoms): 26 s on 16 vCPUs (Intel Xeon).", "melt, quench and vibrations of the glass with PET-MAD, 6 runs (116 atoms): 1,670 to 2,416 s each on 4 vCPUs (AMD EPYC, Intel Xeon).", "r²SCAN relaxation of the glass in our DFT code, 6 runs (116 atoms): 146 to 759 s each on 16 vCPUs (AMD EPYC, Intel Xeon).", "levels of the glass in our DFT code, once with HSE06 and twice with dielectric-dependent PBE0, 6 runs (116 atoms): 254 to 1,258 s each on 16 vCPUs (AMD EPYC, Intel Xeon).", "melt and quench of the insulator on the channel with PET-MAD, 10 runs (220 atoms): 534 to 1,383 s each on 16 vCPUs (AMD EPYC, Intel Xeon).", "r²SCAN relaxation of the stack in our DFT code, 10 runs (220 atoms): 83 to 177 s each on 16 vCPUs (AMD EPYC, Intel Xeon)."]}